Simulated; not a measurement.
{"formula": "SiC", "space_group": "P6_3mc", "property": "a dopant's or impurity's charge states, levels and formation energy", "of": {"defect": "Ir on Si's site", "site": ["Si", "2b", "1/3", "2/3", 0.2501]}, "series": ["Guests on Si's site in SiC (P6_3mc)", "Ir on Si's site in different crystals"], "results": {"r²SCAN": {"method": {"name": "r²SCAN supercell at one k-point, searched from several starting structures in PBEsol, corrected for its size, and set against HSE06's band edges, with the energies of the states that are stable or nearly so from a larger supercell of 184 atoms", "program": "VASP 6.6.1 for the supercells and the alignment of the band edges, and our DFT code for the host's permittivities, gap in HSE06 and competing phases, with our own scripts for the search, the relaxations and the size correction", "known_error": "As it's run here, against 33 measured levels of 4d and 5d metals on a site (21 in Si or Ge), this method was 0.18 eV off on average, or 14% of the gap (35% at worst), and mostly too high, where guessing mid-gap is 26% off. Any that it didn't find in the gap (5) count as at its edge. That passed our mark. The tests of the method as it's run here weren't blind: the calculation, and our rules for which values count, were refined after results on those cases had been seen, though nothing was fitted to them. Formation energies were checked only for 8 interstitial 3d metals in Si, and were 0.43 eV (16%) from measured ones on average, and mostly too low.", "formation_energies": "They are VASP's, all lowered by 0.10 eV, which is our DFT code's difference from it on single points at a charge of +1, each with its own elements. That is because VASP's PAW files here are lighter."}, "values": {"host_band_gap_in_HSE06_eV": 3.14, "stable_charges": [1, 0, -1, -2], "transition_levels": [{"charges": "+1/0", "above_valence_band_eV": 1.92, "below_conduction_band_eV": 1.22}, {"charges": "0/-1", "above_valence_band_eV": 2.45, "below_conduction_band_eV": 0.69}, {"charges": "-1/-2", "above_valence_band_eV": 2.91, "below_conduction_band_eV": 0.23}], "formation_energy_with_fermi_level_at_valence_band_top_eV": {"+2": 3.73, "+1": 3.17, "0": 5.08, "-1": 7.53, "-2": 10.44, "-3": 14.22}, "formation_energy_with_fermi_level_in_mid_gap_eV": 4.73, "growth_for_these_energies": {"favours_the_defect": "most", "chemical_potentials_from_elements_at_0_K_eV": {"Ir": -0.87, "Si": -0.59}, "in_equilibrium_with": ["elemental C", "solid Ir₄Si₅ from the Materials Project"]}, "unpaired_electrons": {"+1": 0, "0": 1, "-1": 2, "-2": 3}, "capture_of_a_carrier": {"charge_before": 0, "captures": "hole", "zero_phonon_line_eV": 1.92, "relaxation_energy_eV": 0.28, "mean_phonon_energy_meV": 84, "huang_rhys_factor": 3.3, "classical_barrier_to_nonradiative_capture_eV": 2.38, "emission_peak_if_radiative_eV": 1.64, "emission_width_at_300_K_eV": 0.38}}, "bader_charges": {"method": "Bader's partition of r²SCAN's density in our DFT code, on VASP's structures and spins, in units of e. They are usually much smaller than formal charges.", "by_the_cell's_charge": {"+1": {"guest": 0.65, "atom_that_it_replaces": 2.89, "nearest_neighbours": [{"element": "C", "count": 4, "mean_charge": -2.19, "in_the_perfect_crystal": -2.89}]}, "0": {"guest": 0.54, "atom_that_it_replaces": 2.89, "nearest_neighbours": [{"element": "C", "count": 4, "mean_charge": -2.31, "in_the_perfect_crystal": -2.89}]}, "−1": {"guest": 0.4, "atom_that_it_replaces": 2.89, "nearest_neighbours": [{"element": "C", "count": 4, "mean_charge": -2.43, "in_the_perfect_crystal": -2.89}]}, "−2": {"guest": 0.26, "atom_that_it_replaces": 2.89, "nearest_neighbours": [{"element": "C", "count": 4, "mean_charge": -2.54, "in_the_perfect_crystal": -2.89}]}}}, "second_code": {"method": "Our DFT code repeated the stable states in r²SCAN as single points on VASP's structures and spins, with its own PAW files and its own energies of the elements. It then searched each for a lower electronic state, with the spin free and the atoms held. The structures, the band edges, any change in a larger supercell and any hydrogen-like estimate are taken from the first calculation, so those aren't checked.", "levels_above_valence_band": {"(+1/0)": {"VASP_eV": 1.92, "dft_eV": 1.95, "difference_as_percent_of_the_gap": 1.1}, "(0/−1)": {"VASP_eV": 2.45, "dft_eV": 2.46, "difference_as_percent_of_the_gap": 0.3}, "(−1/−2)": {"VASP_eV": 2.91, "dft_eV": 2.91, "difference_as_percent_of_the_gap": 0.3}}, "formation_energy_from_the_elements_in_mid_gap": {"VASP_eV": 4.55, "dft_eV": 4.45, "difference_as_percent": -2.2}, "search_by_charge": {"+1": "It found no state more than 0.05 eV lower.", "0": "It found no state more than 0.05 eV lower.", "−1": "It found no state more than 0.05 eV lower.", "−2": "It found no state more than 0.05 eV lower."}}, "g0w0": {"method": "Our DFT code ran G₀W₀ from r²SCAN, without spin–orbit coupling, on the host's own cell, with a k-mesh of 6×6×2, and on the defect's closed shells, with the supercell's 96 sites and one k-point. A closed shell's quasiparticle gives the level with the atoms held, and our own code corrects that for the cell's size, taking its charge as a point. VASP's energy of the relaxation that follows is added where an electron leaves, and subtracted where one arrives. A level that takes several electrons at once is the mean of its steps. These levels weren't converged in the cell's size or checked against measurements, and a d or f level can depend strongly on the functional from which G₀W₀ starts.", "host's_gap_eV": 3.47, "levels": {"(+1/0)": {"r²SCAN's_level_as_percent_of_HSE06's_gap": 61, "G₀W₀'s_level_above_its_valence_band_eV": 1.9, "as_percent_of_its_gap": 55, "steps": [{"from_charge": 1, "to_charge": 0, "G₀W₀'s_level_with_the_atoms_held_eV": 2.18, "r²SCAN's_relaxation_energy_eV": 0.29, "change_in_a_larger_supercell_eV": 0.01}]}}}}, "HSE06": {"method": {"name": "HSE06 supercell at one k-point, with the atoms relaxed from where r²SCAN left them after a search in PBEsol, and corrected for its size, with r²SCAN's changes of energy in a larger supercell of 184 atoms", "program": "Our DFT code, after the semilocal runs in VASP 6.6.1, with our own scripts for the search, the relaxations and the size correction", "known_error": "As it's run here, against 33 measured levels of 4d and 5d metals on a site (21 in Si or Ge), this method was 0.12 eV off on average, or 10% of the gap (32% at worst), and mostly too high, where guessing mid-gap is 26% off. Any that it didn't find in the gap (6) count as at its edge. That passed our mark. The tests of the method as it's run here weren't blind: the calculation, and our rules for which values count, were refined after results on those cases had been seen, though nothing was fitted to them."}, "values": {"host_band_gap_eV": 3.14, "stable_charges": [1, 0, -1, -2], "transition_levels": [{"charges": "+1/0", "above_valence_band_eV": 1.76, "below_conduction_band_eV": 1.38}, {"charges": "0/-1", "above_valence_band_eV": 2.33, "below_conduction_band_eV": 0.81}, {"charges": "-1/-2", "above_valence_band_eV": 2.77, "below_conduction_band_eV": 0.37}], "capture_of_a_carrier": {"charge_before": 0, "captures": "hole", "zero_phonon_line_eV": 1.76, "relaxation_energy_eV": 0.3, "mean_phonon_energy_meV": 86, "huang_rhys_factor": 3.5, "classical_barrier_to_nonradiative_capture_eV": 1.79, "emission_peak_if_radiative_eV": 1.46, "emission_width_at_300_K_eV": 0.39}}, "second_code": {"method": "For a random sample, VASP repeated this study in HSE06 with its own PAW files, from the same structures of r²SCAN's, which it relaxed. It shares the host's gap, the step from the supercell's k-point to the valence-band top, the permittivity and r²SCAN's changes in a larger supercell. It tried only the spins that r²SCAN had, and made no search for a lower state.", "levels_above_valence_band": {"(+1/0)": {"dft_eV": 1.76, "VASP_eV": 1.73, "difference_as_percent_of_the_gap": -1.0}, "(0/−1)": {"dft_eV": 2.33, "VASP_eV": 2.31, "difference_as_percent_of_the_gap": -0.4}, "(−1/−2)": {"dft_eV": 2.77, "VASP_eV": 2.75, "difference_as_percent_of_the_gap": -0.4}}, "formation_energy_from_the_elements_in_mid_gap": {"dft_eV": 4.56, "VASP_eV": 4.64, "difference_as_percent": 1.7}}}, "DD-RSH-CAM": {"method": {"name": "DD-RSH-CAM supercell at one k-point, with the atoms relaxed from where r²SCAN left them after a search in PBEsol, and corrected for its size, with r²SCAN's changes of energy in a larger supercell of 184 atoms", "program": "Our DFT code, after the semilocal runs in VASP 6.6.1, with our own scripts for the search, the relaxations and the size correction", "known_error": "As it's run here, against 31 measured levels of 4d and 5d metals on a site (21 in Si or Ge), this method was 0.17 eV off on average, or 13% of the gap (32% at worst), and mostly too high, where guessing mid-gap is 25% off. Any that it didn't find in the gap (6) count as at its edge. That passed our mark. It gave no value for 2 more. The tests of the method as it's run here weren't blind: the calculation, and our rules for which values count, were refined after results on those cases had been seen, though nothing was fitted to them."}, "values": {"host_band_gap_eV": 3.34, "stable_charges": [1, 0, -1, -2], "transition_levels": [{"charges": "+1/0", "above_valence_band_eV": 1.91, "below_conduction_band_eV": 1.42}, {"charges": "0/-1", "above_valence_band_eV": 2.45, "below_conduction_band_eV": 0.88}, {"charges": "-1/-2", "above_valence_band_eV": 2.9, "below_conduction_band_eV": 0.44}], "capture_of_a_carrier": {"charge_before": 0, "captures": "hole", "zero_phonon_line_eV": 1.91, "relaxation_energy_eV": 0.3, "mean_phonon_energy_meV": 86, "huang_rhys_factor": 3.5, "classical_barrier_to_nonradiative_capture_eV": 2.19, "emission_peak_if_radiative_eV": 1.62, "emission_width_at_300_K_eV": 0.39}}, "second_code": {"method": "For a random sample, VASP repeated this study in DD-RSH-CAM with its own PAW files, from the same structures of r²SCAN's, which it relaxed. It shares the host's gap, the step from the supercell's k-point to the valence-band top, the permittivity and r²SCAN's changes in a larger supercell. It tried only the spins that r²SCAN had, and made no search for a lower state.", "levels_above_valence_band": {"(+1/0)": {"dft_eV": 1.91, "VASP_eV": 1.88, "difference_as_percent_of_the_gap": -1.0}, "(0/−1)": {"dft_eV": 2.46, "VASP_eV": 2.43, "difference_as_percent_of_the_gap": -0.8}, "(−1/−2)": {"dft_eV": 2.9, "VASP_eV": 2.88, "difference_as_percent_of_the_gap": -0.7}}}}}, "agreement": "The functionals r²SCAN, HSE06 and DD-RSH-CAM agree that this defect can turn positive (a donor level) or negative (an acceptor level), and that it is stable at a charge of +1, 0, −1 and −2. A level counts here however deep it is, and needn't dope the crystal. Of the levels that can be compared, (−1/−2) differs most: r²SCAN, HSE06 and DD-RSH-CAM put it 93%, 88% and 87% of the way up their gaps, and differ by 6% of the gap. These results aren't independent: the hybrids start from r²SCAN's structures and spins, or from each other's, and try no other charge, and r²SCAN takes HSE06's band edges.", "formation_energy_from_the_elements_in_mid_gap": {"about": "The guest comes from its element at 0 K, and any atom that it replaces returns to its own, so no compound limits their chemical potentials. The Fermi level is in the middle of HSE06's gap, and each method has its own lowest charge there. The elements have r²SCAN's structures and magnetic orders in each method, but for weak moments and moves worth under 0.05 eV, and any change that r²SCAN found in a larger supercell is added in each. Unless it's noted otherwise, the r²SCAN and rev-vdW-DF2 values are VASP's, shifted by our DFT code's difference from it on single points in r²SCAN. The HSE06 value comes from the same code and supercells as its levels, with no dispersion forces. The rev-vdW-DF2 value comes from single points in VASP on r²SCAN's structures and spins, at each charge within 0.5 eV of the lowest in r²SCAN. HSE06's and rev-vdW-DF2's formation energies haven't been checked against measurements. HSE06's value rests on elemental Ir, and a hybrid is poorly suited to a metal with partly filled d bands.", "r²SCAN": {"program": "VASP, shifted towards our DFT code", "charge": 1, "energy_eV": 4.45}, "HSE06": {"program": "our DFT code", "charge": 1, "energy_eV": 4.56, "by_charge_with_fermi_level_at_valence_band_top_eV": {"+1": 2.99, "0": 4.76, "−1": 7.08, "−2": 9.85}}, "rev-vdW-DF2": {"program": "VASP, shifted towards our DFT code", "charge": 1, "energy_eV": 4.51}, "agreement": {"on_the_sign": "they agree", "spread_eV": 0.11, "spread_as_percent_of_the_mean_size": 2}}, "explaining_quantities": {"about": "These are for the first supercell, and the charges that came out stable, except those whose energy is only an estimate. Each functional relaxes from the last one's structure, and stops once it's predicted to gain under 8 meV more (16 in r²SCAN, after its first step), so distances may be a few hundredths of an Å off its own minimum, or still the last one's. One k-point can split bonds that should be equal, by as much as 6% for a soft centre in a narrow gap, and so a splitting of that size doesn't show a real distortion. A guest's move off its site may be false too. Orbitals are Kohn–Sham ones at the supercell's one k-point, which misses the band edges, and count from that functional's own valence-band top with no correction for the cell's charge, so they aren't transition levels. The nearest atoms needn't all be bonded.", "host_band_edges_on_r²SCAN's_structure_with_the_mean_potentials_aligned": {"r²SCAN": {"valence_band_top_eV": 0.0, "conduction_band_bottom_eV": 2.61}, "HSE06": {"valence_band_top_eV": -0.48, "conduction_band_bottom_eV": 2.66}}, "host_static_permittivity_in_r²SCAN_principal_values": [9.8, 9.8, 10.4], "r²SCAN": {"moments_and_shares": "within VASP's atomic spheres", "nearest_atoms_of_the_replaced_atom_Å": {"C": [1.89, 1.89, 1.89, 1.89]}, "by_charge": {"+1": {"no_atom_moved_in_this_functional": true, "nearest_atoms_Å": {"C": [1.97, 1.97, 1.97, 2.0]}, "guest_off_its_site_Å": 0.02, "largest_move_of_a_host_atom_Å": 0.1, "the_cell's_moment_μB": 0, "highest_filled_orbital": {"eV": -0.12, "percent_on_the_guest": 35}, "lowest_empty_orbital": {"eV": 1.69, "percent_on_the_guest": 53}}, "0": {"nearest_atoms_Å": {"C": [2.01, 2.01, 2.02, 2.04]}, "guest_off_its_site_Å": 0.02, "largest_move_of_a_host_atom_Å": 0.15, "the_cell's_moment_μB": 1, "moment_on_the_guest_μB": 0.38, "highest_filled_orbital": {"eV": 1.51, "percent_on_the_guest": 53}, "lowest_empty_orbital": {"eV": 1.85, "percent_on_the_guest": 55}}, "-1": {"nearest_atoms_Å": {"C": [2.03, 2.03, 2.06, 2.09]}, "guest_off_its_site_Å": 0.03, "largest_move_of_a_host_atom_Å": 0.18, "the_cell's_moment_μB": 2, "moment_on_the_guest_μB": 0.75, "highest_filled_orbital": {"eV": 1.69, "percent_on_the_guest": 54}, "lowest_empty_orbital": {"eV": 2.08, "percent_on_the_guest": 55}}, "-2": {"nearest_atoms_Å": {"C": [2.08, 2.08, 2.08, 2.1]}, "guest_off_its_site_Å": 0.01, "largest_move_of_a_host_atom_Å": 0.19, "the_cell's_moment_μB": 3, "moment_on_the_guest_μB": 1.15, "highest_filled_orbital": {"eV": 1.9, "percent_on_the_guest": 53}, "lowest_empty_orbital": {"eV": 2.62, "percent_on_the_guest": 55}}}}, "HSE06": {"moments_and_shares": "Hirshfeld's and Voronoi's, in our DFT code", "nearest_atoms_of_the_replaced_atom_Å": {"C": [1.89, 1.89, 1.89, 1.89]}, "by_charge": {"+1": {"nearest_atoms_Å": {"C": [1.96, 1.96, 1.96, 1.99]}, "guest_off_its_site_Å": 0.02, "largest_move_of_a_host_atom_Å": 0.09, "the_cell's_moment_μB": 0, "highest_filled_orbital": {"eV": -0.19, "percent_on_the_guest": 12}, "lowest_empty_orbital": {"eV": 2.31, "percent_on_the_guest": 28}}, "0": {"nearest_atoms_Å": {"C": [1.99, 1.99, 1.99, 2.03]}, "guest_off_its_site_Å": 0.03, "largest_move_of_a_host_atom_Å": 0.13, "the_cell's_moment_μB": 1, "moment_on_the_guest_μB": 0.41, "highest_filled_orbital": {"eV": 1.53, "percent_on_the_guest": 29}, "lowest_empty_orbital": {"eV": 2.5, "percent_on_the_guest": 29}}, "-1": {"nearest_atoms_Å": {"C": [2.01, 2.01, 2.03, 2.07]}, "guest_off_its_site_Å": 0.02, "largest_move_of_a_host_atom_Å": 0.16, "the_cell's_moment_μB": 2, "moment_on_the_guest_μB": 0.82, "highest_filled_orbital": {"eV": 1.74, "percent_on_the_guest": 30}, "lowest_empty_orbital": {"eV": 2.72, "percent_on_the_guest": 29}}, "-2": {"nearest_atoms_Å": {"C": [2.06, 2.06, 2.06, 2.08]}, "guest_off_its_site_Å": 0.01, "largest_move_of_a_host_atom_Å": 0.18, "the_cell's_moment_μB": 3, "moment_on_the_guest_μB": 1.26, "highest_filled_orbital": {"eV": 1.96, "percent_on_the_guest": 30}, "lowest_empty_orbital": {"eV": 3.23, "percent_on_the_guest": 24}}}}, "DD-RSH-CAM": {"moments_and_shares": "Hirshfeld's and Voronoi's, in our DFT code", "nearest_atoms_of_the_replaced_atom_Å": {"C": [1.89, 1.89, 1.89, 1.89]}, "by_charge": {"+1": {"nearest_atoms_Å": {"C": [1.96, 1.96, 1.96, 1.99]}, "guest_off_its_site_Å": 0.02, "largest_move_of_a_host_atom_Å": 0.09, "the_cell's_moment_μB": 0, "highest_filled_orbital": {"eV": -0.23, "percent_on_the_guest": 6}, "lowest_empty_orbital": {"eV": 2.6, "percent_on_the_guest": 26}}, "0": {"nearest_atoms_Å": {"C": [1.99, 1.99, 1.99, 2.03]}, "guest_off_its_site_Å": 0.03, "largest_move_of_a_host_atom_Å": 0.13, "the_cell's_moment_μB": 1, "moment_on_the_guest_μB": 0.41, "highest_filled_orbital": {"eV": 1.53, "percent_on_the_guest": 27}, "lowest_empty_orbital": {"eV": 2.78, "percent_on_the_guest": 28}}, "-1": {"nearest_atoms_Å": {"C": [2.0, 2.01, 2.04, 2.07]}, "guest_off_its_site_Å": 0.02, "largest_move_of_a_host_atom_Å": 0.16, "the_cell's_moment_μB": 2, "moment_on_the_guest_μB": 0.84, "highest_filled_orbital": {"eV": 1.71, "percent_on_the_guest": 28}, "lowest_empty_orbital": {"eV": 3.0, "percent_on_the_guest": 28}}, "-2": {"nearest_atoms_Å": {"C": [2.06, 2.06, 2.06, 2.08]}, "guest_off_its_site_Å": 0.01, "largest_move_of_a_host_atom_Å": 0.18, "the_cell's_moment_μB": 3, "moment_on_the_guest_μB": 1.31, "highest_filled_orbital": {"eV": 1.93, "percent_on_the_guest": 29}, "lowest_empty_orbital": {"eV": 3.53, "percent_on_the_guest": 22}}}}}, "structure": {"host": {"relaxed_in": "r²SCAN", "relaxed_by": "our DFT code", "cell": {"a": 3.078, "c": 10.077}, "sites": [["Si", "2a", 0, 0, 0], ["Si", "2b", "1/3", "2/3", 0.2501], ["C", "2a", 0, 0, 0.1874], ["C", "2b", "1/3", "2/3", 0.4381]], "starting_structure": "a calculated one from the Alexandria database"}, "defect_in_r²SCAN": {"supercell_vectors_Å": [[0.0, 0.0, 10.077], [9.233, 5.331, 0.0], [0.0, 10.662, 0.0]], "the_16_nearest_atoms_from_the_guest_by_charge_Å": {"+1": [["C", 1.61, 0.93, -0.65], ["C", -1.61, 0.93, -0.65], ["C", 0.0, -1.87, -0.65], ["C", 0.0, 0.0, 2.0], ["Si", -3.11, -0.01, 0.03], ["Si", -1.54, 0.89, -2.55], ["Si", -1.56, -2.69, 0.03], ["Si", 0.0, -1.79, -2.55], ["Si", -1.54, 2.71, 0.03], ["Si", 1.55, 2.7, 0.03], ["Si", 1.55, 0.89, -2.55], ["Si", 3.12, -0.02, 0.03], ["Si", 1.58, -2.69, 0.03], ["Si", -1.56, 0.9, 2.55], ["Si", 0.01, -1.81, 2.55], ["Si", 1.57, 0.9, 2.55]], "0": [["C", -0.02, -1.89, -0.69], ["C", -1.65, 0.93, -0.69], ["C", 1.66, 0.96, -0.62], ["C", 0.06, 0.04, 2.04], ["Si", 1.56, -2.67, 0.01], ["Si", 0.03, -1.77, 2.54], ["Si", -1.54, 2.69, 0.01], ["Si", 1.56, 0.9, -2.52], ["Si", -1.52, 0.91, 2.54], ["Si", -1.55, -2.68, 0.0], ["Si", -3.1, 0.0, 0.0], ["Si", 0.0, -1.78, -2.55], ["Si", -1.54, 0.9, -2.55], ["Si", 3.13, 0.01, 0.03], ["Si", 1.57, 2.7, 0.03], ["Si", 1.59, 0.92, 2.57]], "-1": [["C", -0.03, -1.91, -0.67], ["C", -1.67, 0.93, -0.67], ["C", 1.69, 0.98, -0.65], ["C", 0.01, 0.0, 2.09], ["Si", 1.55, 0.9, -2.49], ["Si", -0.01, -1.78, -2.51], ["Si", -1.55, 0.89, -2.51], ["Si", -1.55, 2.67, 0.02], ["Si", 1.54, -2.68, 0.03], ["Si", -3.1, -0.01, 0.03], ["Si", -1.55, -2.68, 0.03], ["Si", 3.1, 0.01, 0.03], ["Si", 1.56, 2.68, 0.03], ["Si", -1.54, 0.88, 2.57], ["Si", 0.0, -1.78, 2.57], ["Si", 1.54, 0.89, 2.57]], "-2": [["C", 1.7, 0.98, -0.69], ["C", -1.7, 0.98, -0.69], ["C", 0.0, -1.96, -0.69], ["C", 0.0, 0.0, 2.1], ["Si", 1.55, 2.66, 0.0], ["Si", 0.0, -1.79, -2.5], ["Si", 1.55, 0.89, -2.51], ["Si", -1.55, 0.89, -2.51], ["Si", 3.08, 0.01, 0.0], ["Si", -1.55, 2.66, 0.0], ["Si", -3.08, 0.01, 0.0], ["Si", 1.53, -2.68, 0.0], ["Si", -1.53, -2.68, 0.0], ["Si", 1.53, 0.88, 2.54], ["Si", -1.53, 0.88, 2.55], ["Si", 0.0, -1.77, 2.55]]}}}, "notes": {"on all the methods": ["Charges from +3 to −3 were calculated, in a supercell of 96 atoms whose images lie 10.1 Å apart. There, at one mean-value k-point, away from Γ, VASP relaxed 80 defect structures with PBEsol, and then, with r²SCAN, the best at each charge that the defect held. A relaxation stops, often at its first step in the second functional, once it is predicted to gain under 4 meV more in the first or 8 meV in the second (16 after its first step), and that gain is counted. One that runs out of steps may have up to 50 meV left. The size correction (after Kumagai and Oba) uses a static permittivity of 9.8 to 10.4 by axis. Of the structures in PBEsol, 16 began from random distortions on the reported site, at charges of +1, 0, −1 and −2. Where PBEsol left other forms near the best there, the lowest few were relaxed in r²SCAN too. That stage found no clearly lower state that is counted. Each of two sites of Si had its own search through the charges. The numbers here are for the site Si2, on which the defect costs least in r²SCAN, to within 0.05 eV, at a charge of 0.", "The levels on the other site are only for information, and are from r²SCAN's energies in the first supercell, counted from HSE06's valence-band top. On Si1 it costs 0.03 eV more in mid-gap, and has (+1/0) at 1.91 eV; (0/−1) at 2.48 eV; (−1/−2) at 3.10 eV.", "Only the nearest neighbours are listed, so longer bonds may be left out.", "An element's sites are numbered in the order in which the structure lists them.", "Every value leaves out spin–orbit coupling, which in r²SCAN hardly changes the host's gap. It is strong in the 5d shell of Ir, so any level or spin that involves that shell is less sure.", "The host was relaxed with its symmetry kept. On a coarser k-mesh that both codes took, VASP's gap with the supercell's PAW files differs from our DFT code's in HSE06 by +0.004 eV (+0.1%), and in DD-RSH-CAM by +0.027 eV (+0.8%).", "DD-RSH-CAM's share of exact exchange comes from the electronic permittivity in r²SCAN, and wasn't made self-consistent. Fitted to the screening in the random-phase approximation on r²SCAN's bands, its inverse range is 1.45 Å⁻¹.", "The search can still miss a lower structure. In 91 settled defects of a random sample, twelve further random starting structures at each charge that they held lowered the least energy at some Fermi level by over 0.1 eV in 11, in r²SCAN's first supercell. The median of those falls was 0.4 eV (17% of the gap), and the largest 1.9 eV. Counting unstable charges too, 27 of 424 states fell by over 0.1 eV. This record's values include no such further random structures.", "To scale any error here, 0.1 eV is 3.2% of this crystal's gap in HSE06. The tests and other runs of ours that the methods' notes cite mostly used earlier builds of the programs."], "on r²SCAN": ["Aligned by the mean electrostatic potential, HSE06's valence-band top lies 0.48 eV below r²SCAN's, and its conduction-band bottom 0.05 eV above r²SCAN's, whose gap is 2.61 eV with the supercell's settings. Unless it is said below, a deep level stays put while those edges move, so its depth changes by that edge's shift.", "With r²SCAN, VASP also relaxed the states that are stable or nearly so in a larger supercell, of 184 atoms whose images lie 13.0 Å apart, and corrected them likewise. That changed their energies by −0.06 eV at +1, −0.05 eV at 0, 0.00 eV at −1 and −0.07 eV at −2. The results include those changes, while the structures and the relaxation that follows a capture are the first cell's. Any other charge takes the change of the nearest one that was repeated. Counting from the valence-band top, the first cell alone gave (+1/0) at 1.91 eV; (0/−1) at 2.40 eV; (−1/−2) at 2.97 eV.", "At a charge of −1, with two unpaired electrons and 64% of the atoms' spin on one Ir, it has 4 C at 2.03 to 2.09 Å, where Si had 4 C at 1.89 Å. At a charge of −2, with three unpaired electrons and 66% of the atoms' spin on one Ir, it has 4 C at 2.08 Å, where Si had 4 C at 1.89 Å. At a charge of 0, with one unpaired electron and 62% of the atoms' spin on one Ir, it has 4 C at 2.01 to 2.04 Å, where Si had 4 C at 1.89 Å. At a charge of +1, it has 4 C at 1.97 to 2.00 Å, where Si had 4 C at 1.89 Å.", "At a charge of 0 the defect can capture a hole from the valence-band top, which frees 1.92 eV. The atoms then move, by 0.8 amu^½ Å in mass-weighted distance, and give 0.28 eV to phonons, so the emission peaks at 1.64 eV. Of that relaxation, 0.09 eV is the correction for the cell's size, mostly for the ions' polarisation beyond it. The motion and its forces are only those within the cell. By the forces that set off that motion, the phonons' mean energy is 84 meV, and so the Huang–Rhys factor is 3.3. That makes the band 0.36 eV wide at half its height in the cold, and 0.38 eV at 300 K. The two states' parabolas cross 2.4 eV up, which is the classical barrier to capture without light. Any error in HSE06's gap passes into these energies. Stiff modes rule the phonons' mean energy, so the Huang–Rhys factor is a lower bound. This isn't the light of a transition within Ir's own d or f shells, which wasn't calculated. In our tests of an earlier version of this method in GaN, emission peaks were 0.15 to 0.9 eV too low, or 4 to 26% of its gap.", "Where Ir has a partly filled d or f shell, its levels are less sure, since r²SCAN misplaces such a shell. That near the conduction-band bottom, and at so high a charge, (−1/−2) may not lie in the gap at all, given the error of the correction for the cell's size.", "With the Fermi level at the valence-band top, the formation energy is 4.23 eV at a charge of +3. By these runs that charge is never stable, and in a larger cell the defect may not keep it.", "At a charge of +2, where it isn't stable, the last carriers may be the band's own, which only so small a cell holds near the defect. The size correction reaches 1.7 eV in the first supercell, so the energy at a charge of −3 is less sure. HSE06 often makes so wide a gap too narrow, by a few tenths of an eV or, in the widest, by over 2 eV, so levels may lie further from one edge or both than is given, and one just inside the true gap may be missed. The edges' error also passes into the formation energies of charged states, and of those with a shallow or localised carrier.", "The chemical potentials rest on energies at 0 K in r²SCAN, by our DFT code, of the elements, the host and any competing phases, each relaxed within its symmetry and searched for lower magnetic states in small cells. Those phases were picked from lists of known and predicted crystals by earlier calculations and learned potentials' estimates, so one may have been missed. Unmeasured cells that seem to be only the host with a little of the guest weren't counted."], "on HSE06": ["Our DFT code then relaxed the perfect cell and seven of the defect's structures in HSE06, on the same lattice. The perfect cell's atoms hardly moved. The valence-band top and the gap of 3.14 eV are HSE06's by our DFT code for the crystal's own cell, whose atoms were relaxed likewise, but on a k-mesh and with its symmetry kept. That hardly changed the gap.", "At each structure's end our DFT code searched for a lower electronic state, with the net spin free. The atoms were held in that search, so it can miss a state that is lower only once they have moved. For the states that count it found none more than 0.03 eV lower.", "With r²SCAN, VASP also relaxed the states that are stable or nearly so in a larger supercell, of 184 atoms whose images lie 13.0 Å apart, and corrected them likewise. That changed their energies by −0.06 eV at +1, −0.05 eV at 0, 0.00 eV at −1 and −0.07 eV at −2. HSE06 wasn't run in that cell, and its energies at those charges are given the same changes. Any other charge takes the change of the nearest one that was repeated.", "As the Fermi level rises through the gap, the defect's charge goes from +1 to 0, then −1, then −2. (+1/0) lies 1.76 eV above the valence-band top and 1.38 eV below the conduction-band bottom. (0/−1) lies 2.33 eV above the valence-band top and 0.81 eV below the conduction-band bottom. (−1/−2) lies 2.77 eV above the valence-band top and 0.37 eV below the conduction-band bottom.", "Counting from the valence-band top, the study from r²SCAN's energies, in the same gap, has (+1/0) at 1.92 eV; (0/−1) at 2.45 eV; (−1/−2) at 2.91 eV.", "At a charge of −1, with two unpaired electrons and 41% of the atoms' spin on one Ir, it has 4 C at 2.01 to 2.07 Å, where Si had 4 C at 1.89 Å. At a charge of 0, with one unpaired electron and 40% of the atoms' spin on one Ir, it has 4 C at 1.99 to 2.03 Å, where Si had 4 C at 1.89 Å. At a charge of −2, with three unpaired electrons and 42% of the atoms' spin on one Ir, it has 4 C at 2.06 Å, where Si had 4 C at 1.89 Å. At a charge of +1, it has 4 C at 1.96 to 1.99 Å, where Si had 4 C at 1.89 Å.", "In HSE06 some of the charge is in a band at a charge of +3, so that state is left out.", "The defect's own relaxation in HSE06 gained 0.04 eV at +2, 0.00 eV at +1, 0.02 eV at 0, 0.01 eV at −1, 0.01 eV at −2 and 0.01 eV at −3.", "At a charge of 0 the defect can capture a hole from the valence-band top, which frees 1.76 eV. The atoms then move, by 0.8 amu^½ Å in mass-weighted distance, and give 0.30 eV to phonons, so the emission peaks at 1.46 eV. Of that relaxation, 0.09 eV is the correction for the cell's size, mostly for the ions' polarisation beyond it. The motion and its forces are only those within the cell. By the forces that set off that motion, the phonons' mean energy is 86 meV, and so the Huang–Rhys factor is 3.5. That makes the band 0.38 eV wide at half its height in the cold, and 0.39 eV at 300 K. The two states' parabolas cross 1.8 eV up, which is the classical barrier to capture without light. Any error in HSE06's gap passes into these energies. Stiff modes rule the phonons' mean energy, so the Huang–Rhys factor is a lower bound. This isn't the light of a transition within Ir's own d or f shells, which wasn't calculated. This hybrid's light, as it's calculated here, wasn't checked against measurement.", "Where Ir has a partly filled d or f shell, its levels are less sure, since its starting structures and spins come from semilocal functionals, and a hybrid too can misplace such a shell.", "HSE06 often makes so wide a gap too narrow, by a few tenths of an eV or, in the widest, by over 2 eV, so levels may lie further from one edge or both than is given, and one just inside the true gap may be missed."], "on DD-RSH-CAM": ["Our DFT code then relaxed the perfect cell and seven of the defect's structures in DD-RSH-CAM, on the same lattice. The perfect cell's atoms hardly moved. The valence-band top and the gap of 3.34 eV are DD-RSH-CAM's by our DFT code for the crystal's own cell, whose atoms were relaxed likewise, but on a k-mesh and with its symmetry kept. That hardly changed the gap. DD-RSH-CAM's share of exact exchange falls from 100% at short range to 15% at long range, which is the inverse of the crystal's electronic permittivity, and is half way between at 0.3 Å.", "At each structure's end our DFT code searched for a lower electronic state, with the net spin free. The atoms were held in that search, so it can miss a state that is lower only once they have moved. For the states that count it found none more than 0.03 eV lower.", "With r²SCAN, VASP also relaxed the states that are stable or nearly so in a larger supercell, of 184 atoms whose images lie 13.0 Å apart, and corrected them likewise. That changed their energies by −0.06 eV at +1, −0.05 eV at 0, 0.00 eV at −1 and −0.07 eV at −2. DD-RSH-CAM wasn't run in that cell, and its energies at those charges are given the same changes. Any other charge takes the change of the nearest one that was repeated.", "As the Fermi level rises through the gap, the defect's charge goes from +1 to 0, then −1, then −2. (+1/0) lies 1.91 eV above the valence-band top and 1.42 eV below the conduction-band bottom. (0/−1) lies 2.45 eV above the valence-band top and 0.88 eV below the conduction-band bottom. (−1/−2) lies 2.90 eV above the valence-band top and 0.44 eV below the conduction-band bottom.", "Counting from the valence-band top, the study from r²SCAN's energies, in HSE06's gap of 3.1 eV, has (+1/0) at 1.92 eV; (0/−1) at 2.45 eV; (−1/−2) at 2.91 eV. That puts (+1/0) 1.22 eV, (0/−1) 0.69 eV and (−1/−2) 0.23 eV below HSE06's conduction-band bottom.", "At a charge of −1, with two unpaired electrons and 42% of the atoms' spin on one Ir, it has 4 C at 2.00 to 2.07 Å, where Si had 4 C at 1.89 Å. At a charge of 0, with one unpaired electron and 41% of the atoms' spin on one Ir, it has 4 C at 1.99 to 2.03 Å, where Si had 4 C at 1.89 Å. At a charge of −2, with three unpaired electrons and 44% of the atoms' spin on one Ir, it has 4 C at 2.06 Å, where Si had 4 C at 1.89 Å. At a charge of +1, it has 4 C at 1.96 to 1.99 Å, where Si had 4 C at 1.89 Å.", "In DD-RSH-CAM some of the charge is in a band at a charge of +3, so that state is left out.", "The defect's own relaxation in DD-RSH-CAM gained 0.03 eV at +2, 0.00 eV at +1, 0.02 eV at 0, 0.01 eV at −1, 0.01 eV at −2 and 0.01 eV at −3.", "At a charge of 0 the defect can capture a hole from the valence-band top, which frees 1.91 eV. The atoms then move, by 0.8 amu^½ Å in mass-weighted distance, and give 0.30 eV to phonons, so the emission peaks at 1.62 eV. Of that relaxation, 0.09 eV is the correction for the cell's size, mostly for the ions' polarisation beyond it. The motion and its forces are only those within the cell. By the forces that set off that motion, the phonons' mean energy is 86 meV, and so the Huang–Rhys factor is 3.5. That makes the band 0.38 eV wide at half its height in the cold, and 0.39 eV at 300 K. The two states' parabolas cross 2.2 eV up, which is the classical barrier to capture without light. Any error in DD-RSH-CAM's gap passes into these energies. Stiff modes rule the phonons' mean energy, so the Huang–Rhys factor is a lower bound. This isn't the light of a transition within Ir's own d or f shells, which wasn't calculated. This hybrid's light, as it's calculated here, wasn't checked against measurement.", "Where Ir has a partly filled d or f shell, its levels are less sure, since its starting structures and spins come from semilocal functionals, and a hybrid too can misplace such a shell."]}, "run_times": ["HSE06 single point, with a search for lower states, in our DFT code (96 atoms): 147 s on 8 vCPUs (AMD EPYC).", "HSE06 relaxation, with a search for lower states, in our DFT code (96 atoms): 65 s on 8 vCPUs (AMD EPYC).", "HSE06 band edges of the host in our DFT code, 2 runs (8 atoms): 6 to 9 s each on 16 vCPUs (AMD EPYC).", "HSE06 relaxation of the host's own cell in our DFT code (8 atoms): 11 s on 8 vCPUs (AMD EPYC).", "HSE06 relaxation, with a search for lower states, in our DFT code, 5 runs (96 atoms): 22 to 42 s each on one H200.", "HSE06 relaxation, with a search for lower states, in our DFT code, 2 runs (96 atoms): 27 to 36 s each on one H100.", "DD-RSH-CAM single point, with a search for lower states, in our DFT code (96 atoms): 237 s on 8 vCPUs (AMD EPYC).", "DD-RSH-CAM relaxation, with a search for lower states, in our DFT code (96 atoms): 75 s on 8 vCPUs (AMD EPYC).", "DD-RSH-CAM band edges of the host in our DFT code, 2 runs (8 atoms): 7 to 9 s each on 16 vCPUs (AMD EPYC).", "DD-RSH-CAM relaxation of the host's own cell in our DFT code (8 atoms): 19 s on 8 vCPUs (AMD EPYC).", "DD-RSH-CAM relaxation, with a search for lower states, in our DFT code, 7 runs (96 atoms): 20 to 52 s each on one H200.", "HSE06 single point, with a search for lower states, in our DFT code (96 atoms): 11 s on one H200.", "DD-RSH-CAM single point, with a search for lower states, in our DFT code (96 atoms): 11 s on one H200.", "HSE06 single point of a reference in our DFT code, 2 runs (1 to 2 atoms): 7 to 13 s each on 8 vCPUs (AMD EPYC).", "r²SCAN single point, with a search for lower states, in our DFT code, 5 runs (96 atoms): 34 to 74 s each on 8 vCPUs (AMD EPYC).", "r²SCAN single point of a reference in our DFT code, 2 runs (1 to 2 atoms): 2 to 5 s each on 8 vCPUs (AMD EPYC).", "G₀W₀ of the host in our DFT code (8 atoms): 7 s on 16 vCPUs (AMD EPYC).", "G₀W₀ of a doped supercell in our DFT code (96 atoms): 42 s on 16 vCPUs (AMD EPYC)."]}